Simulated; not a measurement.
{"formula": "TlHgCl3", "space_group": "Pnma", "property": "relaxed structure and formation energy", "method": {"name": "r²SCAN+rVV10", "program": "our DFT code", "known_error": "On compounds with a large volume per atom in our tests, it missed measured formation enthalpies by 0.06 eV per atom and volumes by 1.7% on average. Its competing phases and elements may have used any of our builds. Put on one zero, their energies agreed within 0.13 meV per atom in nine of ten, but about one magnetic run in fifty ended in another state."}, "notes": ["A learned potential took the relaxation's first steps, and DFT finished it. No distortion of lower symmetry was looked for, except any that an order of spins or orbitals brings, so the crystal may be unstable against one.", "The values with spin–orbit coupling rest on a further run, with no atom moved. All the others leave it out. In our tests on six compounds, our DFT code and VASP differed by 0.01 eV per atom on average in the coupling's effect on the formation energy.", "The hull is built from a list of measured and predicted phases of these elements, in the same method. Most of those were relaxed by a learned potential and then loosely by DFT, which in a few left the potential's cell as it was.", "Without spin–orbit coupling, which lowers free atoms of Tl, Pb, Bi and Po, the cohesive energy is too high.", "A label such as Cl1 counts that element's sites, in the structure's order.", "The formation energy is relative to hcp Tl, solid Hg and Cl₂ molecules.", "Our list of phases has no other structure of this formula, so none was compared.", "Without spin–orbit coupling, the gap in r²SCAN+rVV10 of a halide of Tl or Pb is typically about 10% too narrow."], "structure": {"cell": {"a": 8.911, "b": 4.275, "c": 14.072}, "sites": [["Tl", "4c", 0.0601, 0.25, 0.1704], ["Hg", "4c", 0.3268, 0.25, 0.95], ["Cl", "4c", 0.2201, 0.25, 0.7909], ["Cl", "4c", 0.3441, 0.25, 0.5134], ["Cl", "4c", 0.4594, 0.25, 0.1044]], "relaxed_in": "r²SCAN+rVV10", "before_relaxation": {"source": "a calculated one from the Materials Project", "space_group": "Pnma", "cell": {"a": 9.248, "b": 4.37, "c": 14.073}, "sites": [["Tl", "4c", 0.048, 0.25, 0.1662], ["Hg", "4c", 0.3273, 0.25, 0.9534], ["Cl", "4c", 0.2277, 0.25, 0.7953], ["Cl", "4c", 0.3445, 0.25, 0.5162], ["Cl", "4c", 0.4571, 0.25, 0.1034]]}}, "values": {"formation_energy_eV_per_atom": -1.022, "energy_above_hull_meV_per_atom": 0, "cohesive_energy_eV_per_atom": 2.43, "band_gap_eV": 2.76, "gap_is_direct": true, "least_direct_gap_eV": 2.76, "density_g_per_cm3": 6.34, "volume_Å3_per_atom": 26.8, "magnetic_order": "none", "formation_energy_with_spin_orbit_eV_per_atom": -0.979, "band_gap_with_spin_orbit_eV": 2.73, "least_direct_gap_with_spin_orbit_eV": 2.73, "dimensions_of_bonding": 3, "is_polar": false, "nearest_neighbours_Å": {"Hg–Cl": 2.43, "Tl–Cl": 3.19}, "neighbours": {"Tl": "9 Cl at 3.19 to 3.68 Å", "Hg": "6 Cl (2 at 2.43 to 2.47 and 4 at 2.77 to 2.96 Å, the nearest two 174° apart)", "Cl1": "1 Hg at 2.43 Å and 4 Tl (2 at 3.33 and 2 at 3.36 Å)", "Cl2": "2 Hg at 2.77 Å (101° apart) and 3 Tl (2 at 3.19 and 1 at 3.23 Å)", "Cl3": "3 Hg (1 at 2.47 and 2 at 2.96 Å) and 2 Tl at 3.29 and 3.68 Å"}, "shortest_distances_of_other_pairs_Å": {"Tl–Hg": 3.91}, "lowest_mixture_of_other_formulas": [{"formula": "TlHg5Cl11", "space_group": "C2/m", "share_of_atoms": 0.537, "formation_energy_eV_per_atom": -0.899, "structure_is_from": "the Materials Project"}, {"formula": "Tl4HgCl6", "space_group": "P4/mnc", "share_of_atoms": 0.463, "formation_energy_eV_per_atom": -1.131, "structure_is_by_analogy": true}], "energy_above_that_mixture_meV_per_atom": -15}, "measured": ["Measured: band gap 2.74 eV (single crystal, 292 K, optical absorption edge)."], "notes_on_the_results": {"notes": ["Through its 9 Cl, Tl shares faces with 4 Tl and 1 Hg, edges with 2 Tl and 4 Hg, and corners with 4 Tl and 5 Hg. Through its 6 Cl, Hg shares a face with 1 Tl, edges with 4 Tl and 4 Hg, and corners with 5 Tl.", "No moments survive from a start with parallel spins.", "The band gap is direct, at the zone-boundary point k = (0, 0, 0.5). Here k is in the reciprocal axes of the conventional cell."]}, "run_times": {"relaxation_and_ground_state": ["Our DFT code, r²SCAN+rVV10 single point, 2 runs (20 atoms): 18 s (12 k-points) and 31 s (16 k-points, spin-polarised) on 4 vCPUs (AMD EPYC).", "Our DFT code, r²SCAN+rVV10 relaxation, 2 runs (20 atoms): 13 s (72 k-points, 2 steps) and 19 s (16 k-points, 10 steps) on 16 vCPUs (AMD EPYC).", "Our DFT code, r²SCAN+rVV10 single point with band energies, 2 runs (20 atoms, 16 k-points): 9 s (bands at 17 k-points) and 17 s (bands at 60 k-points) on 16 vCPUs (AMD EPYC).", "Our DFT code, r²SCAN+rVV10 single point with band energies (20 atoms, 16 k-points, bands at 9 k-points): 21 s on 4 vCPUs (AMD EPYC).", "Our DFT code, r²SCAN+rVV10+SOC single point with band energies (20 atoms, 12 k-points, bands at 13 k-points): 21 s on 16 vCPUs (AMD EPYC).", "Together these used 26 vCPU-minutes."]}}